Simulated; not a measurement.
{"formula": "FeIr2Al4", "space_group": "R-3m", "property": "electric field gradients and quadrupole couplings", "method": {"name": "r²SCAN", "program": "dft", "known_error": "These runs use the DFT code's usual PAW data, as the ground state did."}, "notes": ["The gradients are for atoms at rest. Vzz is the tensor's principal value of largest size. A coupling is the size of eQVzz/h, for the isotope's tabulated quadrupole moment Q (Stone, IAEA, INDC(NDS)-0833, 2021). A site's number counts its element's sites in the structure's order.", "Spin–orbit coupling is left out, which can move the gradients at and beside Ir. In our tests it moved some heavy elements' by next to nothing, and Bi's in Bi₂Se₃ by over half.", "The gradients are those of the magnetic state, whose order, uneven filling of the orbitals or slight distortion can give a site a gradient or an asymmetry that the structure's symmetry forbids. Where it makes a site's atoms differ, the largest is given. An NQR line leaves out the hyperfine field of that order, which would split it.", "The remaining notes are on the crystal's structure and ground state.", "r²SCAN puts the magnetic metals Cr, Fe and Co too low in energy beside many of their compounds, so one that has been made can seem unstable, most of all where that element is among its competing phases.", "r²SCAN can give a metal moments that are too large, or that the real one lacks, and can choose the wrong order."], "caution": "Some of these results are doubtful; see the notes after them.", "values": {"sites": {"Fe": {"Vzz_1e21_V_per_m2": -6.95, "asymmetry": 0.0}, "Ir": {"Vzz_1e21_V_per_m2": 4.39, "asymmetry": 0.0, "Vzz_axis": "along c (towards a neighbouring Al)", "isotope": "191Ir", "quadrupole_coupling_size_MHz": 86.7, "highest_NQR_line_MHz": 43.3}, "Al1": {"Vzz_1e21_V_per_m2": -2.5, "asymmetry": 0.0, "isotope": "27Al", "quadrupole_coupling_size_MHz": 8.86, "highest_NQR_line_MHz": 2.66}, "Al2": {"Vzz_1e21_V_per_m2": 3.11, "asymmetry": 0.0, "isotope": "27Al", "quadrupole_coupling_size_MHz": 11.0, "highest_NQR_line_MHz": 3.31}}}, "structure": {"cell": {"a": 4.229, "c": 19.833}, "sites": [["Fe", "3a", 0, 0, 0], ["Ir", "6c", 0, 0, 0.2565], ["Al", "6c", 0, 0, 0.1298], ["Al", "6c", 0, 0, 0.3878]], "relaxed_in": "r²SCAN", "starting_structure": "a calculated one from the Alexandria database"}, "ground_state": {"method": "r²SCAN", "program": "dft", "energy_above_hull_meV_per_atom": 23, "magnetic_order": "ferromagnetic"}, "notes_on_the_results": {"notes": ["By Löwdin's projections in the DFT code, Ir's d orbitals hold 8.26 electrons, and dxy + dx²−y² − (dxz + dyz)/2 − dz² is −0.03, with z along the axis of Vzz. These counts move charge from anions to cations, so they compare only between sites with like neighbours, and to about 0.03 electron. A positive imbalance makes Vzz more positive, but uneven p orbitals, which aren't counted, often outweigh it.", "The gradient at Ir is less sure than the known error says.", "At Fe, Al1 and Al2, a coarser mesh of k-points may change the gradient by up to a quarter, or by 0.04 × 10²¹ V/m² where it is small."]}, "run_times": {"this_property": ["r²SCAN single point with electric field gradients (7 atoms, 4,000 k-points, spin-polarised): 94 s on 4 vCPUs (Intel Xeon).", "r²SCAN single point with electric field gradients on a coarser k-mesh as a check (7 atoms, 2,048 k-points, spin-polarised): 2.1 min on 4 vCPUs (Intel Xeon).", "r²SCAN single point (7 atoms, 864 k-points, spin-polarised): 42 s on 4 vCPUs (AMD EPYC).", "Together these used 17 vCPU-minutes."]}}